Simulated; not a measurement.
{"formula": "Ra3Ir2H12", "space_group": "P-3m1", "property": "band gap", "method": {"name": "HSE06, without phonons or spin–orbit coupling, but for the values that name the coupling", "program": "dft", "known_error": "In our tests on nine compounds of Pd, Pt or Ir without moments, none an oxide, fluoride or chloride, HSE06 missed the measured gap by 0.3 eV on average, either way."}, "notes": ["If this gap lies between the filled and the empty d levels of Ir, excitations within that shell can absorb light far below it.", "The change that spin–orbit coupling makes to the gap is from HSE06 made self-consistent with it.", "The remaining notes are on the crystal's structure and ground state.", "Nearly all the compounds of Ra from which the hull is built are copies of like elements' compounds, so a missing competing phase is likelier than usual."], "structure": {"cell": {"a": 5.636, "c": 9.065}, "sites": [["Ra", "1a", 0, 0, 0], ["Ra", "2d", "1/3", "2/3", 0.3584], ["Ir", "2d", "1/3", "2/3", 0.7621], ["H", "6i", 0.1903, 0.8097, 0.6574], ["H", "6i", 0.4692, 0.5308, 0.8721]], "relaxed_in": "r²SCAN", "starting_structure": "a guess, made by putting other elements into another crystal's structure, with its cell estimated from like compounds, by learned potentials and a fit to DFT's volumes"}, "values": {"band_gap_eV": 4.28, "gap_type": "indirect", "valence_top_at": "H", "conduction_bottom_at": "K", "least_direct_gap_eV": 4.39, "least_direct_gap_at": "K", "band_gap_with_spin_orbit_eV": 4.05, "gap_type_with_spin_orbit": "direct, or nearly so", "least_direct_gap_with_spin_orbit_eV": 4.05}, "ground_state": {"method": "r²SCAN", "program": "dft", "energy_above_hull_meV_per_atom": 0, "band_gap_eV": 3.42, "band_gap_with_spin_orbit_eV": 3.19, "magnetic_order": "none"}, "run_times": {"this_property": ["HSE06 single point with band energies (17 atoms, 36 k-points, bands at 4 k-points): 28 s on 16 vCPUs (Intel Xeon).", "HSE06 single point (17 atoms, 18 k-points): 8 s on 16 vCPUs (Intel Xeon).", "HSE06+SOC single point (17 atoms, 18 k-points): 96 s on 32 vCPUs (Intel Xeon).", "Together these used 61 vCPU-minutes."]}}